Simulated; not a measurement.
{"property": "hyperfine couplings of a paramagnetic defect, as ESR and ENDOR would see them", "host": "monoclinic HfO₂", "formula": "HfO2", "defect": "Pd on a site of Hf", "symbol": "Pd_Hf", "charge": -1, "spin_S": "1/2", "method": "Every coupling is calculated by DFT, and not measured, in the plane-wave PAW program VASP 6.6.1 (a patched build), with the tensors as in Szász, Hornos, Marsman and Gali (Phys. Rev. B 88, 075202). Each is under its method's name: the screened hybrid HSE06; DD-PBE0, an unscreened hybrid with a share of 1/ε∞ = 0.22 of exact exchange (with ε∞ from r²SCAN in our DFT code); the meta-GGA r²SCAN; or the GGA PBEsol. With less exact exchange a trapped carrier tends to spread further. The cell has 144 sites, on r²SCAN's lattice from our DFT code, with the Γ point alone, a cutoff of 400 eV and the PAW files Hf_sv, O and Pd_sv_GW. The starting structure and the spin came from an earlier search over sites, shapes and spins, in r²SCAN and HSE06 in our DFT code. HSE06 relaxed it at that spin, aiming at forces under 0.05 eV/Å. Each method was then made self-consistent at that one structure and spin, from HSE06's orbitals. The contact term includes VASP's perturbative term for the core's polarisation at O and Pd, which VASP finds with a GGA's potential in every method. It leaves out the frozen core's polarisation at Hf. No quadrupole coupling is given for Pd and Hf, as the field gradient there depends too much on the PAW file or on spin–orbit coupling. The calculation is scalar-relativistic, with no spin–orbit coupling, and so has no g shift and no orbital term. It has no vibrations either. Nuclear spins, moments and abundances are from EasySpin's table, after Stone (IAEA INDC(NDS)-0658 and 0650).", "lab_check": "For transition-metal guests' own nuclei, the method missed its check against 28 measured couplings: HSE06's median error in a coupling's size was 39%, with 8 within 30%. DD-PBE0's was 39%, r²SCAN's 51% and PBEsol's 48%. Even the 16 d³ and d⁵ ions of V to Fe, which have little orbital moment, were all too small in size in HSE06, by 30 to 57%. The 5 d⁷ and d⁸ ions of Co, Ni and Cu, whose orbital term is left out, were all too large, by 15 to 216%. For nuclei other than transition-metal guests' own, the method passed its check against 73 measured couplings of 45 centres: HSE06's median error in a coupling's size was 7%, with 65 within 30%. DD-PBE0's was 7%, r²SCAN's 10% and PBEsol's 19%. HSE06's median error in 16 measured quadrupole couplings' sizes was 8%, and 58 of 71 centres had the point group of their source's model. Signs weren't checked, and many of the measured values were read from abstracts or from others' tables. Another 8 measured centres have no finished calculation.", "known_error": "In tests in HSE06 on a few centres, the largest coupling of the atom with the most spin changed by up to 7% in a cell twice as large (5 centres, in SiC, AlN, Si₃N₄ and HfO₂), by up to 3% with a higher cutoff and finer grids (9 centres), and by under 1% when relaxed further (10). In the first two of those tests, weaker couplings changed by up to 11% and 6%. All of those were at the Γ point. For five more centres in smaller cells of InGaZnO₄, In₂O₃ and ZnO, three of them at a mean-value point, the higher cutoff and finer grids changed none by over 4%. In narrower gaps the spin reaches further, and the errors are larger: for Se⁺ in Si, in PBEsol, 512 sites on a mesh changed the nearest Si's coupling by about 20%, and a weaker one by over a factor of two. Each PAW file was tested on a few small radicals or free ions, against all-electron X2C in PySCF in the same functional, with the coupling's operator by our own code. Each isotope below has VASP's error in a for the worst test with s-like spin, and for the worst with pure p or d spin, whose a comes from polarisation alone, where there was such a test. Those errors are percentages of the all-electron HSE06 value, and a positive one lies on the side away from zero. With p or d spin, much of r²SCAN's and PBEsol's difference from HSE06 in a is this error in the core's treatment, so b and the atoms' spins compare the functionals more fairly. The field gradients weren't tested in that way. Quadrupole couplings of B, Zn, Ga, Ge and In may be somewhat off. Searching 47 defects again, with three times the random moves, found a state that was over 0.1 eV lower at 5 of their 154 stable charges (3%), all in oxides.", "definitions": "Couplings are for H = S·A·I, with the state's whole spin S, and include the sign of the isotope's magnetic moment. The isotropic part a is the contact term. The axial part b is half of the dipolar principal value of largest size, so an axial tensor has a + 2b along its axis and a − b across it. At g = 2, 28.0 MHz splits a line by 1 mT. Vzz is the electric field gradient's principal value of largest size, and η is |Vxx − Vyy|/|Vzz|. In the methods other than HSE06, b and Vzz are from the principal values whose axes lie nearest to HSE06's. An atom's spin is the net spin, in electrons, of all the space that is nearer to it than to any other atom, so a vacancy's is shared among its neighbours. The parts by angular momentum are those within its PAW sphere, which misses much of a diffuse orbital and can take in some of a neighbour's. Places are in Å from the defect's middle. They and the axes are in the Cartesian frame of the primitive cell below. A small v is a vacancy.", "notes": ["Spin lies in the d shell of Pd. Except in high-spin d⁵ and octahedral d³, the missing orbital term can change its couplings by up to a factor of three, or even their sign."], "structure_in_HSE06": {"in_words": "One Pd lies 0.30 Å from a 7-fold site of Hf, with 6 O at 1.97 to 2.24 Å.", "atoms_as_element_x_y_z_spin": ["Pd 0.00 0.00 0.00 0.66", "O 1.71 0.96 0.05 0.02", "O 0.70 -0.81 1.65 0.01", "O -1.65 -1.20 0.71 0.02", "O -0.76 1.26 -1.62 0.01", "O 1.06 -1.68 -0.99 0.13", "O -1.27 1.53 1.03 0.10", "O -1.37 -1.34 -2.07 0.00"]}, "spin_on_all_atoms_by_element": {"HSE06": {"Hf": 0.02, "O": 0.32, "Pd": 0.66}, "DD-PBE0": {"Hf": 0.02, "O": 0.32, "Pd": 0.66}, "r²SCAN": {"Hf": 0.03, "O": 0.33, "Pd": 0.65}, "PBEsol": {"Hf": 0.04, "O": 0.38, "Pd": 0.58}}, "isotopes": {"¹⁰⁵Pd": {"I": "5/2", "γ/2π_MHz/T": -1.959, "Q_barn": 0.66, "natural_abundance_percent": 22.33, "tests_on_radicals": {"with pure d spin": {"all_electron_a_in_HSE06_MHz": 134, "VASP's_error_percent": {"HSE06": 2, "r²SCAN": 11, "PBEsol": 0}}}}, "¹⁷O": {"I": "5/2", "γ/2π_MHz/T": -5.774, "Q_barn": -0.0256, "natural_abundance_percent": 0.038, "tests_on_radicals": {"with s-like spin": {"all_electron_a_in_HSE06_MHz": -275, "VASP's_error_percent": {"HSE06": 3, "r²SCAN": 15, "PBEsol": 6}}, "with pure p spin": {"all_electron_a_in_HSE06_MHz": -58.8, "VASP's_error_percent": {"HSE06": 5, "r²SCAN": 69, "PBEsol": 19}}, "VASP's_error_in_b_in_HSE06_percent": 2}}, "¹⁷⁷Hf": {"I": "7/2", "γ/2π_MHz/T": 1.728, "Q_barn": 3.37, "natural_abundance_percent": 18.6, "tests_on_radicals": {"with pure d spin": "none", "with s-like spin": {"all_electron_a_in_HSE06_MHz": 511, "VASP's_error_percent": {"HSE06": 10, "r²SCAN": 10, "PBEsol": 12}}, "VASP's_error_in_b_in_HSE06_percent": -7}}}, "about_the_shells": "No symmetry was imposed on the runs. The approximate point group has those of the crystal's operations that keep the nearby atoms within 0.07 Å (0.2 Å in a flexible network, if its bonds match), and the main spins and their couplings within 15%, in HSE06 or on a mesh if one was run. Spins and tensors are averaged over it, since the supercell and its k-point often have less symmetry than the defect. Where they split like nuclei by more than that, the group found is too low. A shell is the nuclei of one element that lie about as far from the defect's middle and whose principal values match within about 5% of the largest, by symmetry or by chance. Its values are their mean, and its place, neighbours and axis are those of one of them. Only the defect's own atoms, those with the most spin and the most strongly coupled are given, and none that lies nearly as close to the defect's image in the next cell. The values are for one frozen structure, whose spin can be gathered on fewer atoms than ESR finds. A real centre that hops or tunnels between like distortions shows their average, and one on another of the host's sites may differ.", "approximate_point_group": "C1", "shells": [{"nucleus": "¹⁰⁵Pd", "count": 1, "role": "the defect's own and the one with the most spin in HSE06", "place_Å": "0.00 0.00 0.00", "neighbours": "6 O at 1.97 to 2.24 Å", "spin_on_each_atom": {"HSE06": 0.664, "DD-PBE0": 0.657, "r²SCAN": 0.65, "PBEsol": 0.581}, "spin_in_its_sphere_in_HSE06": {"s": 0.002, "p": -0.001, "d": 0.656}, "isotropic_a_MHz": {"HSE06": 67.2, "DD-PBE0": 65.4, "r²SCAN": 79.1, "PBEsol": 29.2}, "core's_part_of_a_in_HSE06_MHz": 24.6, "axial_b_MHz": {"HSE06": -38.3, "DD-PBE0": -38.0, "r²SCAN": -34.6, "PBEsol": -34.8}, "principal_values_in_HSE06_MHz": [111, 100, -9.34], "axis_of_b_in_HSE06": "-0.46 0.72 0.52"}, {"nucleus": "¹⁷O", "count": 1, "place_Å": "1.06 -1.68 -0.99", "from_the_nearest_atom_with_the_most_spin_Å": 2.22, "neighbours": "2 Hf at 1.99 to 2.06 Å and 1 Pd at 2.22 Å", "spin_on_each_atom": {"HSE06": 0.13, "DD-PBE0": 0.131, "r²SCAN": 0.135, "PBEsol": 0.144}, "spin_in_its_sphere_in_HSE06": {"s": 0.012, "p": 0.108}, "isotropic_a_MHz": {"HSE06": -93.4, "DD-PBE0": -92.3, "r²SCAN": -97.3, "PBEsol": -86.1}, "core's_part_of_a_in_HSE06_MHz": 16.6, "axial_b_MHz": {"HSE06": -20.7, "DD-PBE0": -20.9, "r²SCAN": -21.3, "PBEsol": -21.5}, "principal_values_in_HSE06_MHz": [-135, -73.0, -72.2], "axis_of_b_in_HSE06": "-0.44 0.77 0.46", "quadrupole_coupling_eQVzz/h_MHz": {"HSE06": -2.99, "DD-PBE0": -3.0, "r²SCAN": -2.94, "PBEsol": -3.23}, "η_in_HSE06": 0.35}, {"nucleus": "¹⁷O", "count": 1, "place_Å": "-1.27 1.53 1.03", "from_the_nearest_atom_with_the_most_spin_Å": 2.24, "neighbours": "3 Hf at 2.07 to 2.18 Å and 1 Pd at 2.24 Å", "spin_on_each_atom": {"HSE06": 0.102, "DD-PBE0": 0.103, "r²SCAN": 0.106, "PBEsol": 0.112}, "spin_in_its_sphere_in_HSE06": {"s": 0.009, "p": 0.081}, "isotropic_a_MHz": {"HSE06": -72.5, "DD-PBE0": -71.8, "r²SCAN": -75.9, "PBEsol": -67.3}, "core's_part_of_a_in_HSE06_MHz": 12.7, "axial_b_MHz": {"HSE06": -16.3, "DD-PBE0": -16.3, "r²SCAN": -16.5, "PBEsol": -16.5}, "principal_values_in_HSE06_MHz": [-105, -56.3, -56.2], "axis_of_b_in_HSE06": "-0.61 0.68 0.41", "quadrupole_coupling_eQVzz/h_MHz": {"HSE06": -2.02, "DD-PBE0": -2.06, "r²SCAN": -2.12, "PBEsol": -2.36}, "η_in_HSE06": 0.14}, {"nucleus": "¹⁷O", "count": 1, "place_Å": "1.71 0.96 0.05", "from_the_nearest_atom_with_the_most_spin_Å": 1.97, "neighbours": "1 Pd at 1.97 Å and 2 Hf at 2.02 to 2.11 Å", "spin_on_each_atom": {"HSE06": 0.021, "DD-PBE0": 0.021, "r²SCAN": 0.019, "PBEsol": 0.026}, "spin_in_its_sphere_in_HSE06": {"s": 0.002, "p": 0.017}, "isotropic_a_MHz": {"HSE06": -15.9, "DD-PBE0": -15.7, "r²SCAN": -16.9, "PBEsol": -13.9}, "core's_part_of_a_in_HSE06_MHz": 2.71, "axial_b_MHz": {"HSE06": -4.22, "DD-PBE0": -4.26, "r²SCAN": -3.89, "PBEsol": -4.58}, "principal_values_in_HSE06_MHz": [-24.3, -11.9, -11.5], "axis_of_b_in_HSE06": "0.90 0.35 0.27", "quadrupole_coupling_eQVzz/h_MHz": {"HSE06": -6.13, "DD-PBE0": -6.1, "r²SCAN": -5.94, "PBEsol": -5.84}, "η_in_HSE06": 0.22}, {"nucleus": "¹⁷O", "count": 1, "place_Å": "-1.65 -1.20 0.71", "from_the_nearest_atom_with_the_most_spin_Å": 2.16, "neighbours": "3 Hf at 2.14 to 2.25 Å and 1 Pd at 2.16 Å", "spin_on_each_atom": {"HSE06": 0.015, "DD-PBE0": 0.016, "r²SCAN": 0.014, "PBEsol": 0.021}, "spin_in_its_sphere_in_HSE06": {"s": 0.001, "p": 0.013}, "isotropic_a_MHz": {"HSE06": -10.6, "DD-PBE0": -10.5, "r²SCAN": -11.5, "PBEsol": -10.1}, "core's_part_of_a_in_HSE06_MHz": 2.05, "axial_b_MHz": {"HSE06": -3.34, "DD-PBE0": -3.39, "r²SCAN": -3.13, "PBEsol": -3.77}, "principal_values_in_HSE06_MHz": [-17.3, -7.33, -7.15], "axis_of_b_in_HSE06": "0.61 0.58 -0.54", "quadrupole_coupling_eQVzz/h_MHz": {"HSE06": -3.16, "DD-PBE0": -3.18, "r²SCAN": -3.25, "PBEsol": -3.32}, "η_in_HSE06": 0.22}, {"nucleus": "¹⁷O", "count": 1, "place_Å": "-0.77 1.26 -1.62", "from_the_nearest_atom_with_the_most_spin_Å": 2.19, "neighbours": "3 Hf at 2.14 to 2.29 Å and 1 Pd at 2.19 Å", "spin_on_each_atom": {"HSE06": 0.011, "DD-PBE0": 0.011, "r²SCAN": 0.009, "PBEsol": 0.015}, "spin_in_its_sphere_in_HSE06": {"s": 0.001, "p": 0.009}, "isotropic_a_MHz": {"HSE06": -11.6, "DD-PBE0": -11.6, "r²SCAN": -12.0, "PBEsol": -11.5}, "core's_part_of_a_in_HSE06_MHz": 1.36, "axial_b_MHz": {"HSE06": -2.48, "DD-PBE0": -2.52, "r²SCAN": -2.19, "PBEsol": -2.85}, "principal_values_in_HSE06_MHz": [-16.5, -9.19, -9.05], "axis_of_b_in_HSE06": "-0.35 0.70 -0.62", "quadrupole_coupling_eQVzz/h_MHz": {"HSE06": -3.26, "DD-PBE0": -3.27, "r²SCAN": -3.26, "PBEsol": -3.39}, "η_in_HSE06": 0.14}, {"nucleus": "¹⁷O", "count": 1, "place_Å": "0.70 -0.81 1.65", "from_the_nearest_atom_with_the_most_spin_Å": 1.97, "neighbours": "1 Pd at 1.97 Å and 2 Hf at 2.05 to 2.07 Å", "spin_on_each_atom": {"HSE06": 0.015, "DD-PBE0": 0.015, "r²SCAN": 0.012, "PBEsol": 0.021}, "spin_in_its_sphere_in_HSE06": {"s": 0.001, "p": 0.011}, "isotropic_a_MHz": {"HSE06": -9.51, "DD-PBE0": -9.39, "r²SCAN": -10.6, "PBEsol": -8.05}, "core's_part_of_a_in_HSE06_MHz": 1.89, "axial_b_MHz": {"HSE06": -3.32, "DD-PBE0": -3.39, "r²SCAN": -2.91, "PBEsol": -4.01}, "principal_values_in_HSE06_MHz": [-16.2, -6.29, -6.08], "axis_of_b_in_HSE06": "0.42 -0.23 0.88", "quadrupole_coupling_eQVzz/h_MHz": {"HSE06": -6.64, "DD-PBE0": -6.6, "r²SCAN": -6.4, "PBEsol": -6.27}, "η_in_HSE06": 0.42}, {"nucleus": "¹⁷⁷Hf", "count": 1, "place_Å": "2.75 -2.70 -0.70", "from_the_nearest_atom_with_the_most_spin_Å": 3.92, "neighbours": "7 O at 1.99 to 2.30 Å", "spin_on_each_atom": {"HSE06": 0.008, "DD-PBE0": 0.008, "r²SCAN": 0.009, "PBEsol": 0.012}, "spin_in_its_sphere_in_HSE06": {"p": 0.001, "d": 0.009}, "isotropic_a_MHz": {"HSE06": 8.92, "DD-PBE0": 9.2, "r²SCAN": 8.47, "PBEsol": 9.77}, "axial_b_MHz": {"HSE06": 1.12, "DD-PBE0": 1.14, "r²SCAN": 1.1, "PBEsol": 1.29}, "principal_values_in_HSE06_MHz": [11.2, 8.04, 7.56], "axis_of_b_in_HSE06": "0.84 -0.41 0.35"}], "agreement_between_methods": {"about": "Each is against HSE06. The overlap is 1 − Σ|s − s′|/Σ(|s| + |s′|) over all atoms, and is 1 where their spins are the same. The counts and the mean are over the shells above that have a principal value of 5 MHz or more in HSE06, and the mean is of the changes' sizes, in the principal value whose axis lies nearest to that of HSE06's largest. DD-PBE0 has nearly HSE06's share of exact exchange in this host, so their agreement is little test.", "DD-PBE0": {"overlap_of_the_atoms'_spins": 0.99, "shells_with_the_same_sign_of_a": "8 of 8", "same_strongest_shell": true, "mean_change_in_the_largest_principal_value_percent": 1}, "r²SCAN": {"overlap_of_the_atoms'_spins": 0.98, "shells_with_the_same_sign_of_a": "8 of 8", "same_strongest_shell": true, "mean_change_in_the_largest_principal_value_percent": 3}, "PBEsol": {"overlap_of_the_atoms'_spins": 0.92, "shells_with_the_same_sign_of_a": "8 of 8", "same_strongest_shell": true, "mean_change_in_the_largest_principal_value_percent": 9}}, "host_crystal": {"space_group": "P2_1/c", "primitive_cell_Å": ["5.1136 0.0000 -0.0068", "0.0000 5.1816 0.0000", "-0.8647 0.0000 5.2237"], "supercell_matrix": [[-1, 2, -1], [1, 2, 1], [2, -1, -1]], "nearest_image_Å": 12.4}, "run_times": ["a rough start in PBEsol or PBEsol+U, an HSE06 relaxation, and the couplings in HSE06 and then in the three other methods, in VASP (144 atoms): 11,326 s on 16 vCPUs (AMD EPYC)."]}